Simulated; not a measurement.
{"formula": "Hf4SnC2P", "space_group": "P-6m2", "property": "orbital make-up of the electronic states", "method": {"name": "r²SCAN, with Löwdin's projections of the states", "program": "our DFT code", "known_error": "In our tests on 61 crystals, our DFT code and VASP agreed within 0.05 eV on a centre and 1 point on a share nine times in ten, but another choice of orbitals often changes a share by 10 to 60% of itself, and typically moves a centre by 0.1 eV, or by 0.3 for an early metal's d and 0.7 for a metal's p."}, "notes": ["Our DFT code projects the states on free atoms' orbitals, made orthogonal by Löwdin's method, and our own script averages over energy, so counts and shares are approximate.", "A shell's centre is the mean energy of the middle 80% of its filled states, over all its element's atoms, and its marks are the means around their 10% and 90% points. Its count includes its share of the bonds, so a formally empty shell has one too.", "Energies are from the Fermi level, and states are counted down to −17 eV. A shell may have gaps between its marks, so its centre is a mean and needn't be a level. Weight in a distant band can pull a mark far out, and the centre too.", "Densities of states are of both spins, and are converged to about 5%, except beside narrow peaks and in dips. Those at the Fermi level are averaged over about 0.1 eV, so beside a steep edge they take in its tail.", "The rest of the states lies in shells that aren't named, such as most elements' outer s, or in no orbital, as between the atoms. Most metals' empty p shells aren't projected on, so their neighbours' counts and shares take in part of that weight.", "These states are calculated without spin–orbit coupling, which would split Hf 5d and Sn 5p."], "values": {"filled_shells": {"Hf 5d": {"electrons_per_atom": 3.0, "centre_eV": null, "lower_mark_eV": null, "upper_mark_eV": -0.6}, "Sn 5s": {"electrons_per_atom": 1.4, "centre_eV": -7.74, "lower_mark_eV": -10.0, "upper_mark_eV": -3.7}, "Sn 5p": {"electrons_per_atom": 2.8, "centre_eV": -3.15, "lower_mark_eV": null, "upper_mark_eV": -1.4}, "C 2p": {"electrons_per_atom": 3.3, "centre_eV": -3.53, "lower_mark_eV": -5.3, "upper_mark_eV": -2.4}, "P 3p": {"electrons_per_atom": 3.8, "centre_eV": -3.22, "lower_mark_eV": -5.6, "upper_mark_eV": -1.0}}, "states_at_the_fermi_level_per_eV_per_atom": 0.22, "mean_states_per_eV_per_atom_in_ranges_from_the_fermi_level": {"−1.5 to 0 eV": 0.34, "−0.3 to 0 eV": 0.33, "0 to 0.3 eV": 0.17, "0 to 1.5 eV": 0.31}, "shares_at_the_fermi_level_percent": {"Hf 5d": 84, "Sn 5p": 5, "C 2p": 3, "P 3p": 3, "the rest": 5}, "states_at_the_fermi_level_per_eV_per_atom_of_its_element": {"Hf 5d": 0.37, "Sn 5s": 0.009, "Sn 5p": 0.08, "C 2p": 0.03, "P 3p": 0.05}}, "structure": {"cell": {"a": 3.377, "c": 13.18}, "sites": [["Hf", "2g", 0, 0, 0.3668], ["Hf", "2h", "1/3", "2/3", 0.1797], ["Sn", "1a", 0, 0, 0], ["C", "2i", "2/3", "1/3", 0.2706], ["P", "1d", "1/3", "2/3", 0.5]], "relaxed_in": "r²SCAN", "starting_structure": "a calculated one from the Open Quantum Materials Database"}, "ground_state": {"method": "r²SCAN", "program": "our DFT code", "energy_above_hull_meV_per_atom": 27, "magnetic_order": "none"}, "notes_on_the_results": {"notes": ["Part of Hf 5d lies far down, among the s bands, which pull its lower mark down to −9.1 eV, and can pull its centre too, which comes out at −3.30 eV, so neither is given as a value.", "Part of Sn 5p lies far down, among the s bands, which pull its lower mark down to −7.2 eV, so that isn't given as a value.", "Within 1.5 eV of the Fermi level the density of states, per eV and atom and averaged over about 0.1 eV, is highest (0.55) at +1.40 eV. Within 1.5 eV of the Fermi level it is lowest (0.16) at +0.25 eV."]}, "run_times": {"this_property": ["Our DFT code, r²SCAN single point with density of states (8 atoms, 432 k-points, 2,420-point k-mesh for the density of states): 69 s on 4 vCPUs (AMD EPYC)."]}}